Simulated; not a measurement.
{"formula": "NdBrCl2", "space_group": "P2_1/m", "property": "effective masses", "method": {"name": "r²SCAN+rVV10 without spin–orbit coupling or phonons, as the bare bands' conductivity masses, averaged over each edge's carriers at 300 K", "program": "Our DFT code and BoltzTraP2 26.3.1"}, "notes": ["A carrier's mass is the harmonic mean over directions.", "The distance to the next band is the least at one k-point, among the states within 0.1 eV of the edge.", "Real 4f levels, which are left out, can lie within the gap, and then take the place of a band edge.", "The remaining notes are on the crystal's structure and ground state.", "Nd is calculated as trivalent, with its 4f electrons held in the core, so their moment and levels are left out. Its PAW file is pslibrary's, regenerated with an added f projector that was set by agreement with VASP.", "The gap in r²SCAN+rVV10 is usually too narrow, but the 4f levels that are left out, above all Pr's and Tb's, can really lie inside a wide gap, and make the real one narrower still."], "caution": "Some of these results are doubtful; see the notes after them.", "values": {"electron_mass_mₑ": 1.2, "electron_masses_by_direction_mₑ": {"along b": 1.1, "at 3° from [10−1]": 1.1, "along [101]": 1.4}, "electron_density_of_states_mass_mₑ": 1.1, "effective_density_of_conduction_states_at_300_K_per_cm3": 3e+19, "conduction_bottom_at": "Γ", "distance_to_the_next_conduction_band_eV": 0.2, "hole_mass_mₑ": 3.3, "hole_masses_by_direction_mₑ": {"at 15° from the normal to the bc plane": 1.9, "along b": 3.0, "at 15° from c": 14}, "hole_density_of_states_mass_mₑ": 3.5, "effective_density_of_valence_states_at_300_K_per_cm3": 1.7e+20, "valence_top_at": "Γ", "distance_to_the_next_valence_band_eV": 0.1}, "structure": {"cell": {"a": 7.305, "b": 4.297, "c": 7.588, "beta": 117.23}, "sites": [["Nd", "2e", 0.1701, 0.25, 0.3356], ["Br", "2e", 0.7798, 0.25, 0.9233], ["Cl", "2e", 0.1043, 0.25, 0.6878], ["Cl", "2e", 0.5963, 0.25, 0.4015]], "relaxed_in": "r²SCAN+rVV10", "starting_structure": "a calculated one from the Open Quantum Materials Database"}, "ground_state": {"method": "r²SCAN+rVV10", "program": "our DFT code", "energy_above_hull_meV_per_atom": 0, "magnetic_order_without_4f_moments": "none"}, "notes_on_the_results": {"notes": ["The remaining notes are on the crystal's structure and ground state.", "Learned potentials relaxed some other structures of this formula and put them higher, and DFT didn't calculate them, so one may still be lower."], "on_the_method": {"known_error": "We have no test on bands as narrow as its holes', whose masses depend strongly on the functional, and whose real carriers often hop as small polarons."}}, "run_times": {"this_property": ["Our DFT code, r²SCAN+rVV10 single point with band energies, 5 runs (8 atoms, 48 k-points): from 6 s (bands at 78 k-points) to 17 s (bands at 282 k-points) on 16 vCPUs (Intel Xeon), summing to 52 s.", "Our DFT code, r²SCAN+rVV10 single point with band energies (8 atoms, 48 k-points, bands at 10 k-points): 6 s on 4 vCPUs (Intel Xeon).", "BoltzTraP2, band interpolation and Boltzmann transport (8 atoms, 6 bands, 604 irreducible k-points): 25 s on 4 vCPUs (AMD EPYC).", "Together these used 16 vCPU-minutes."]}}